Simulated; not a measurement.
{"formula": "Ca3AgSn", "space_group": "Cmcm", "property": "optical response and colour of a metal", "method": {"name": "r²SCAN", "program": "dft", "known_error": "In our tests on 21 metals, its reflectance near 633 nm missed the measured one by 4 percentage points in the median, but by 19 to 28 in copper, TiN and AuAl₂, and in an earlier test by 38 in VN."}, "notes": ["The spectrum is that of independent particles, without local fields or spin–orbit coupling. The free electrons' damping isn't calculated, but taken as 0.1 eV. The transitions between bands are smeared by 0.1 eV, and their lifetimes, which would smooth peaks and dips, are left out.", "A reflectance is a flat surface's at normal incidence, and the colour is that of its mirror reflection in daylight. They and ε are means over polarisations. The film is free-standing and has that mean ε, and the sunlight is AM1.5G. The sphere is far smaller than the wavelength, and a value for a range is a mean over photon energy.", "r²SCAN puts the filled d bands of Ag too high, so any transitions from them begin too low, in a true metal by some tenths of an eV.", "The lowest plasmon is taken as the first energy at which ε₁ rises through zero with an ε₂ under 2, or under 5 if that zero is sharp. The strongest peak of energy loss can lie far higher. Over 8 eV ε₁ often grazes zero, so the plasmon can be many eV wide, and another zero could have counted. Its energy hasn't been tested against measurement."], "values": {"unscreened_plasma_energy_of_free_electrons_eV": 2.81, "least_unscreened_plasma_energy_over_polarisations_eV": 2.24, "polarisation_of_plasmon_and_onset": "along b", "lowest_plasmon_eV": 10.57, "interband_onset_eV": null, "reflectance_percent": {"450 nm": 45, "550 nm": 55, "633 nm": 63, "650 nm": 63}, "permittivity_at_633_nm": {"ε1": -8.2, "ε2": 12}, "interband_ε2": {"0.5 eV": 51, "0.75 eV": 29, "1 eV": 30, "1.25 eV": 26, "1.5 eV": 25, "2 eV": 11, "3 eV": 6.1, "5 eV": 4.3}, "plasmonic_quality_−ε1/ε2_at_633_nm": 0.68, "colour_CIELAB": {"L*": 79, "a*": 4, "b*": 11, "C*": 12}, "sunlight_absorbed_by_an_opaque_piece_percent": 42, "daylight_through_a_10_nm_film_percent": 43, "width_of_hyperbolic_range_eV": 0.0, "absorption_of_a_small_sphere_in_water_um2_per_um3": {"400 to 700 nm": 32, "700 to 1350 nm": 5.9}, "mean_interband_ε2_from_800_to_2500_nm": 30}, "structure": {"cell": {"a": 5.389, "b": 20.609, "c": 5.395}, "sites": [["Ca", "4c", 0, 0.0751, 0.25], ["Ca", "4c", 0, 0.2499, 0.25], ["Ca", "4c", 0, 0.425, 0.25], ["Ag", "4c", 0, 0.6568, 0.25], ["Sn", "4c", 0, 0.8393, 0.25]], "relaxed_in": "r²SCAN", "starting_structure": "a calculated one from the Alexandria database"}, "ground_state": {"method": "r²SCAN", "program": "dft", "energy_above_hull_meV_per_atom": 113, "magnetic_order": "none"}, "notes_on_the_results": {"notes": ["The free electrons' plasma energy is 2.81 eV (2.2 along a, 3.6 along b and 2.4 along c). The plasmon is given for light polarised along b, where the crystal conducts best. That polarisation's ε₁ first rises through zero at 4.59 eV, but with an ε₂ of 3.4 that is too damped to count as a plasmon. With such a loss a zero counts only if its width is under a fifth of its energy, and this one's width is 1.57 eV. The lowest zero that is sharp, or has little loss, is the plasmon at 10.57 eV.", "Up to 8 eV, the mean ε₂ of the transitions between bands has a local peak of 4.4 at 5.5 eV. For light polarised along b, the ε₂ of the transitions between bands is already over 1 at 0.3 eV, the lowest energy that is looked at, so no onset is given. A clear window, in which it stays under 1 just above the plasmon, is looked for only where the plasmon lies under 5 eV.", "At 633 nm, depending on the polarisation, it reflects 65% along a, 61% along b and 62% along c, a contrast of 3 points by the unrounded values.", "Between 0.5 and 5 eV, a small sphere of it in water absorbs with its most prominent peak at 4.40 eV, where its cross-section for each volume is 85 μm² per μm³ and ε is −1.2 + 4.1i for the polarisation that absorbs most. The sphere's plasmon needs ε₁ near −3.5 and a small ε₂.", "From 0.3 eV, the lowest energy that is looked at, to 1.45 eV, ε₁ is negative for one polarisation and positive for another, and that is the widest of several such stretches. But to count as hyperbolic it has to be larger in size than ε₂ in both, and no such range is 0.05 eV wide. Within that stretch it comes nearest at 0.72 eV, where ε is −3.9 + 31i along a, −29 + 36i along b and 14 + 31i along c."]}, "run_times": {"this_property": ["r²SCAN single point with independent-particle optics (10 atoms, 216 k-points, 108-point k-mesh for the optics, 175 bands, k·p interpolation between the k-points): 2.5 min on 4 vCPUs (AMD EPYC)."]}}